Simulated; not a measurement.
{"step": "a step that breaks Ga149–H267 and F268–H269 and forms Al141–F268 and H267–H269, which the search gave in place of Ga–H + HF → Ga–F + H₂", "site": "a dangling bond on Ga, backed by three N", "place": "0.6 Å into the Al₀.₂₅Ga₀.₇₅N from interface 1, the metal face, (0001), of Al₀.₂₅Ga₀.₇₅N under SiO₂", "stack": "SiO₂ on the polar faces of Al₀.₂₅Ga₀.₇₅N", "model": "The clean cell has 266 atoms and is 11.5 × 11.5 Å in the plane. It repeats 12 Å of Al₀.₂₅Ga₀.₇₅N and 13 Å of amorphous SiO₂, with no vacuum. In the plane the Al₀.₂₅Ga₀.₇₅N has r²SCAN's lattice constant of GaN (a = 3.184 Å). About a quarter of each plane's cations are Al, at random, but its band edges are an ordered alloy's. The film is one small, fully bonded network of about 2.3 g/cm³, which stands in for the glass. Interface 1 has nine Ga–O and three Al–O bonds to the film. Interface 2 has seven N–Si and four N–Ga bonds to the film, with four Ga atoms in the film beside it. Both faces' bonding was chosen by counting electrons, to fill every bond and to offset the crystal's polarisation. The cell has one threefold Al atom and three threefold O atoms. The cell began with the bonds of a model of SiO₂ on the polar faces of GaN. That is one of 48 networks that were annealed by switching bonds under a model of springs, with six H atoms on chosen sorts of site. The learned potential PET-MAD relaxed the lowest, and r²SCAN chose among eight for a low energy, a clean gap, a small field in the channel and a usual density. The cell was aged until 47 anneals and pushes with PET-MAD proposed nothing that r²SCAN put 0.01 eV lower. r²SCAN then relaxed its atoms and its period. A real interface has many local structures, and this is only one.", "method": "Plane-wave PAW DFT in our DFT code, with waves that fade out about a cutoff of 510 eV and end at 561, the one k-point (¼, ¼, ¼) and 0.01 eV of Gaussian smearing. A model of springs sketched routes for this step, with its possible partners and the sides from which they meet. PET-MAD and another learned potential followed those, and proposed 3 routes. The meta-GGA r²SCAN took a single point at each one's top, and relaxed the ends of each, with all atoms free in a fixed lattice. It ran a climbing-image nudged elastic band of five inner images on 2 of them, and the one with about the lowest top is given, with a preference for the named bonds and for low ends. The screened hybrid HSE06 then relaxed that route's ends and band again. The values in the double range-separated hybrid HISS are single points on HSE06's structures. The values in r²SCAN+rVV10 and the GGA RPBE are single points on r²SCAN's structures. The periodic images of each stage's fitted dipole are removed by this study's own model of layered dielectrics. Every functional's start, top and end were solved with a search for lower electronic states. This is one step at one site of one model, and another mechanism can be lower. The energies have no vibrations, tunnelling or temperature.", "known_errors": "Against 10 measured activation energies of H₂'s reaction with dangling bonds and of the H's loss, with zero-point terms, HSE06 was 0.35 eV off on average (16% of their size). That missed our marks, but beat predicting no change between like cases. The others' mean misses were: HISS 0.36 eV (17%), r²SCAN 0.39 eV (18%). At the Si and Ge of a channel, its barriers counted from H₂ in the gas were on average 0.33 eV too low (21%), and its energies to free an H atom 0.48 eV too high (18%). Some of the measured barriers count from H₂ dissolved in the oxide, which could move that first error by 0.1 eV (6%) either way. Those are all in Si, SiGe, SiC or SiO₂, and no other material's, passivant's or step's energy was checked. In 162 cases drawn at random, a wider search from another seed found a top over 0.1 eV lower in r²SCAN for 11, by up to 1.05 eV (65% of its barrier). In 124 cases, VASP's r²SCAN barrier on the same structures differed by 0.01 eV on average (0.9%).", "notes": ["The path was begun for the named step, so a more direct one between these ends can be much lower.", "In HSE06 and r²SCAN the program warned that an end may lie above its minimum, which would make the barrier from it too low.", "In HSE06 the path dips at least 0.15 eV under its start on that side of the top, so the barrier from that dip is higher.", "In r²SCAN the path dips at least 0.11 eV under its start on that side of the top, so the barrier from that dip is higher.", "The two paths differ in whether Ga142–O154 changes, so some of the functionals' spread may come from that."], "conventions": "The reaction energy is the end's less the start's. Each is this route's own local minimum, with the reactants or the products side by side, and their lowest form can lie well under it. Atoms keep their numbers in the clean stack, but for added ones and the site's own H, which follow those, and z runs across the layers. Each near atom is given in one periodic image, so a bond may cross the cell's edge. An IAO charge is an atom's charge in our DFT code's intrinsic atomic orbitals.", "bonds_in_HSE06": {"broken": ["Ga149–H267", "F268–H269"], "formed": ["Al141–F268", "H267–H269"]}, "barrier_eV": {"HSE06": 0.12, "HISS": 0.07, "r²SCAN": 0.09, "r²SCAN+rVV10": 0.1, "RPBE": 0.1}, "reverse_barrier_eV": {"HSE06": 0.65, "HISS": 0.58, "r²SCAN": 0.69, "r²SCAN+rVV10": 0.69, "RPBE": 0.78}, "reaction_energy_eV": {"HSE06": -0.53, "HISS": -0.51, "r²SCAN": -0.59, "r²SCAN+rVV10": -0.6, "RPBE": -0.68}, "eV over the neutral passivated site alone and HF in the gas": {"start": {"HSE06": -0.47, "HISS": -0.61, "r²SCAN": -0.69, "r²SCAN+rVV10": -0.85, "RPBE": 0.06}, "top": {"HSE06": -0.35, "HISS": -0.54, "r²SCAN": -0.6, "r²SCAN+rVV10": -0.75, "RPBE": 0.15}, "end": {"HSE06": -1.0, "HISS": -1.12, "r²SCAN": -1.28, "r²SCAN+rVV10": -1.44, "RPBE": -0.62}}, "agreement_of_the_functionals": {"spread_of_the_barrier": "0.05 eV, or 42% of HSE06's barrier", "all_give_the_reaction_energy_one_sign": true}, "paths": {"HSE06": {"distance_along_it_angstrom": [0.0, 0.9, 2.82, 4.63, 6.08, 7.27, 7.95], "uncorrected_energy_eV": [0.0, -0.15, 0.12, -0.27, -0.39, -0.52, -0.54], "lengths_angstrom": {"Al141–F268": [3.68, 3.54, 3.93, 3.47, 2.81, 1.93, 1.9], "Ga149–H267": [1.6, 1.94, 2.51, 3.22, 3.4, 3.78, 3.64], "Ga149–F268": [3.07, 3.17, 3.57, 3.29, 2.51, 2.14, 2.26], "H267–H269": [1.23, 0.78, 0.76, 0.78, 0.78, 0.76, 0.77], "F268–H269": [1.01, 1.81, 1.94, 2.19, 2.42, 2.31, 2.41]}}, "r²SCAN": {"distance_along_it_angstrom": [0.0, 0.79, 2.11, 3.6, 5.08, 6.13, 7.18], "uncorrected_energy_eV": [0.0, -0.11, 0.1, -0.19, -0.4, -0.51, -0.6], "lengths_angstrom": {"Al141–F268": [3.61, 3.72, 3.94, 3.58, 3.03, 2.51, 1.89], "Ga142–O154": [2.7, 2.76, 2.76, 2.78, 2.67, 2.47, 2.25], "Ga149–H267": [1.62, 1.95, 2.5, 3.13, 3.39, 3.42, 3.63], "Ga149–F268": [3.04, 3.29, 3.57, 3.39, 2.81, 2.05, 2.26], "H267–H269": [1.11, 0.78, 0.76, 0.77, 0.78, 0.77, 0.76], "F268–H269": [1.08, 1.79, 1.94, 2.1, 2.48, 2.45, 2.4]}}}, "hydrogen's_vibrations_in_r²SCAN": {"moving_atoms_with_all_others_held": ["H267", "H269"], "harmonic_modes_per_cm": {"start": [532, 1025, 1066, 1263, 1360, 1916], "top": ["266i", 431, 536, 633, 693, 4124], "end": [427, 505, 640, 778, 1015, 4035]}, "zero_point_energy_to_add_eV": {"barrier": {"H": -0.046, "D": -0.033}, "reverse_barrier": {"H": -0.061, "D": -0.043}, "reaction_energy": {"H": 0.015, "D": 0.01}}}, "rates": {"about": "Estimates as (kT/h) exp(−barrier/kT), with any zero-point term above, and with no entropy or tunnelling. They are for atoms that already lie as at that end, so the supply of a reactant isn't in them. A barrier under 0.15 eV has none, nor has a path with no top between its ends, or an end that is held or that lies over a dip. The isotope ratio is from the harmonic partition functions of the modes above. An error of 0.1 eV is a factor of 18 at 125 °C, and of 6 at 400 °C.", "reverse at 125 °C": {"log10_per_second": {"HSE06": 5.5, "HISS": 6.3, "r²SCAN": 5.0, "r²SCAN+rVV10": 5.0, "RPBE": 3.8}, "spread_in_decades": 2.5, "rate_over_that_with_D_for_every_moving_H": 1.8}, "reverse at 400 °C": {"log10_per_second": {"HSE06": 8.7, "HISS": 9.3, "r²SCAN": 8.4, "r²SCAN+rVV10": 8.4, "RPBE": 7.8}, "spread_in_decades": 1.5, "rate_over_that_with_D_for_every_moving_H": 1.5}}, "electrons_in_HSE06": {"gap of Al₀.₂₅Ga₀.₇₅N, eV": 3.72, "start": {"iao_charges": {"H267": -0.14, "F268": -0.39, "H269": 0.42, "Ga149": 0.74}}, "top": {"iao_charges": {"H267": 0.0, "F268": -0.53, "H269": 0.05, "Ga149": 0.97}, "localised orbitals over the valence edge of Al₀.₂₅Ga₀.₇₅N": [{"eV": 4.76, "spin": "both", "filling": 0.0, "largest_shares": {"Ga149": 0.25, "N133": 0.06, "H267": 0.06, "N135": 0.05}}]}, "end": {"iao_charges": {"H267": 0.14, "F268": -0.52, "H269": 0.0, "Ga149": 1.01}}}, "ends_in_HSE06": {"start": [{"atom": "H267", "bonds_angstrom": {"Ga149": 1.6}}, {"atom": "F268", "bonds_angstrom": {"H269": 1.011, "Ga142": 2.037}, "bond_angles_degrees": [108.7]}, {"atom": "H269", "bonds_angstrom": {"F268": 1.011}}, {"atom": "Ga149", "bonds_angstrom": {"H267": 1.6, "N133": 1.941, "N123": 1.971, "N135": 1.983}, "bond_angles_degrees": [101.3, 107.4, 110.1, 110.7, 111.0, 115.8]}], "end": [{"atom": "H267", "bonds_angstrom": {"H269": 0.766}}, {"atom": "F268", "bonds_angstrom": {"Al141": 1.896}}, {"atom": "H269", "bonds_angstrom": {"H267": 0.766}}, {"atom": "Ga149", "bonds_angstrom": {"N123": 1.901, "N135": 1.925, "N133": 1.925}, "bond_angles_degrees": [113.5, 114.4, 117.2]}]}, "near_atoms_in_HSE06_angstrom": {"start": {"H269": [-0.46, 0.68, -0.06], "H267": [-1.25, -0.25, -0.26], "F268": [0.24, 1.4, -0.03], "Ga149": [-1.44, -0.42, -1.83], "Ga142": [0.79, 1.88, -1.93], "O260": [-1.58, -1.59, 1.73], "O152": [-0.32, -2.95, -0.21], "Al141": [1.62, -1.19, -2.24], "N135": [-1.0, 1.4, -2.48], "N123": [-0.1, -1.65, -2.59], "N126": [2.08, 0.57, -2.51], "O223": [1.79, 1.41, 2.43], "O154": [2.91, 1.5, -0.19], "O219": [3.07, -0.55, 1.41], "Si201": [-1.6, -2.91, 0.75], "Si178": [3.0, 1.05, 1.38], "O243": [-2.59, 2.91, 0.19], "Ga148": [-0.54, -3.48, -1.93], "O241": [-4.08, 0.75, -0.02], "N133": [-3.22, -0.94, -2.41], "O247": [-2.99, -2.88, -0.06], "N125": [2.95, -2.43, -2.41], "O259": [2.89, -3.03, 1.8], "O153": [-0.43, 4.38, -0.28], "Si197": [3.99, -1.87, 1.58], "Ga120": [-1.0, 1.38, -4.43], "Ga147": [-4.52, 0.39, -1.77], "Ga146": [-3.58, -2.77, -1.76], "H156": [2.55, -4.4, -0.25], "O229": [4.79, -2.08, 0.19], "Ga138": [2.49, -4.27, -1.77], "N104": [-1.47, -0.4, -5.05], "Ga118": [-3.24, -0.93, -4.36]}, "top, those over 0.1 Å from the start": {"H269": [0.0, 0.0, 0.0], "H267": [-0.06, -0.76, -0.04], "F268": [0.37, 1.9, -0.1], "Ga149": [-1.43, -0.43, -2.12], "Ga142": [0.8, 1.91, -1.81], "O152": [-0.41, -2.91, -0.24], "O154": [3.02, 1.42, -0.16], "O247": [-3.07, -2.94, -0.04], "O153": [-0.45, 4.59, -0.27]}, "end, those over 0.1 Å from the start": {"H269": [1.96, -1.85, -0.08], "H267": [1.24, -2.1, -0.07], "F268": [0.44, -0.09, -0.71], "Ga149": [-1.35, -0.46, -2.04], "Ga142": [0.89, 1.77, -1.91], "O260": [-1.67, -1.54, 1.66], "O152": [-0.44, -2.93, -0.25], "Al141": [1.52, -1.13, -1.86], "N123": [-0.08, -1.74, -2.64], "N126": [2.14, 0.51, -2.59], "O223": [1.68, 1.43, 2.37], "O154": [2.69, 1.48, -0.27], "O219": [3.17, -0.45, 1.47], "Si178": [2.9, 1.12, 1.33], "O247": [-3.09, -2.95, -0.03], "O259": [2.9, -2.95, 1.86]}}, "other_routes_in_r²SCAN": ["Its top lies 0.56 eV under the given one's, and in it O152–H269 also breaks and F268–H269 doesn't change as named."], "run_times": ["r²SCAN relaxation in our DFT code (266 atoms): 43 s on 16 vCPUs (AMD EPYC).", "r²SCAN single point with a search for lower states in our DFT code, 5 runs (266 to 268 atoms): 136 to 216 s each on 16 vCPUs (AMD EPYC, Intel Xeon).", "sketches of the reaction's routes from a model of springs: 5 s on 2 vCPUs (AMD EPYC).", "searches for saddles and their ends with a learned potential, and not DFT (268 atoms): 106 s on one shared H100.", "r²SCAN single point in our DFT code, 3 runs (268 atoms): 59 to 73 s each on 16 vCPUs (AMD EPYC, Intel Xeon, Intel Xeon 6975P-C).", "r²SCAN relaxation of a reaction's end in our DFT code, 9 runs (266 to 268 atoms): 90 to 323 s each on 16 vCPUs (AMD EPYC, Intel Xeon).", "search of the reaction's routes with the learned potential PET-MAD (268 atoms): 954 s on 16 vCPUs (Intel Xeon).", "r²SCAN elastic band in our DFT code, 2 runs (268 atoms): 1,272 to 2,019 s each on 16 vCPUs (Intel Xeon, Intel Xeon 6975P-C).", "HSE06 relaxation in our DFT code (266 atoms): 25 s on one H100.", "HSE06 single point with a search for lower states in our DFT code (266 atoms): 35 s on one H200.", "HSE06 relaxation of a reaction's end in our DFT code, 2 runs (268 atoms): 553 to 822 s each on 16 vCPUs (AMD EPYC, Intel Xeon).", "HSE06 elastic band in our DFT code (268 atoms): 2,151 s on 32 vCPUs (AMD EPYC).", "HSE06 single point with a search for lower states in our DFT code, 4 runs (266 to 268 atoms): 37 to 38 s each on one H100.", "HSE06 relaxation of a reaction's end in our DFT code (266 atoms): 22 s on one H100.", "HISS single point with a search for lower states in our DFT code, 5 runs (266 to 268 atoms): 53 to 73 s each on one H100.", "RPBE single point with a search for lower states in our DFT code, 4 runs (266 to 268 atoms): 95 to 142 s each on 16 vCPUs (AMD EPYC, Intel Xeon).", "RPBE single point with a search for lower states in our DFT code (266 atoms): 11 s on one H100.", "r²SCAN+rVV10 single point with a search for lower states in our DFT code, 5 runs (266 to 268 atoms): 112 to 200 s each on 16 vCPUs (AMD EPYC, Intel Xeon).", "r²SCAN displacements of hydrogen in our DFT code, 3 runs (268 atoms): 323 to 661 s each on 16 vCPUs (AMD EPYC, Intel Xeon)."]}